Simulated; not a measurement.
{"formula": "RhIrPt", "space_group": "P3m1", "property": "plasma frequency and Fermi velocity", "method": {"name": "r²SCAN", "program": "The DFT code and BoltzTraP2 26.3.1", "known_error": "In our tests on 28 metals, its plasma frequencies missed the measured ones by 13% in the median and were mostly too high, most of all in the magnets Fe and FeSn, at 1.7 and 2.6 times the measured."}, "notes": ["BoltzTraP2 interpolated the bands from 1103 irreducible k-points. The sums over the Fermi surface are at 300 K, without spin–orbit coupling. The plasma frequency is Drude's, unscreened. All electrons are taken to have one mean free path λ, which isn't calculated. Correlations that make electrons heavier are left out."], "values": {"plasma_frequency_eV": 7.82, "rms_fermi_velocity_1e5_m_per_s": 5.06, "resistivity_times_mean_free_path_1e-16_ohm_m2": 4.52, "lowest_plasma_frequency_eV": 6.86, "highest_plasma_frequency_eV": 8.26, "resistivity_times_mean_free_path_along_best_axis_1e-16_ohm_m2": 4.11, "resistivity_times_mean_free_path_along_worst_axis_1e-16_ohm_m2": 5.65}, "structure": {"cell": {"a": 2.732, "c": 6.687}, "sites": [["Rh", "1a", 0, 0, 0], ["Ir", "1b", "1/3", "2/3", 0.3185], ["Pt", "1c", "2/3", "1/3", 0.6602]], "relaxed_in": "r²SCAN", "starting_structure": "a calculated one from the Alexandria database"}, "ground_state": {"method": "r²SCAN", "program": "dft", "energy_above_hull_meV_per_atom": 45, "magnetic_order": "none"}, "notes_on_the_results": {"notes": ["The plasma frequency is 8.26 eV in the ab plane and 6.86 along c, with a root mean square of 7.82. On their own k-mesh, these sums have 1.32 states per eV and atom at the Fermi level.", "The resistivity times λ is 4.11 × 10⁻¹⁶ Ω m² in the ab plane and 5.65 along c, with a harmonic mean of 4.52."]}, "run_times": {"this_property": ["r²SCAN single point with band energies, 5 runs (3 atoms, 1,125 k-points): from 19 s (bands at 320 k-points) to 29 s (bands at 1,103 k-points) on 4 vCPUs (Intel Xeon), summing to 1.9 min.", "BoltzTraP2, band interpolation and Boltzmann transport, 3 runs (3 atoms, 8 bands): from 18 s (449 irreducible k-points) to 25 s (1,103 irreducible k-points) on 4 vCPUs (AMD EPYC), summing to 63 s.", "Together these used 12 vCPU-minutes."]}}